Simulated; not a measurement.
{"formula": "Mo2CrSi", "space_group": "Ama2", "property": "orbital make-up of the electronic states", "method": {"name": "r²SCAN, with Löwdin's projections of the states", "program": "our DFT code", "known_error": "In our tests on 61 crystals, our DFT code and VASP agreed within 0.05 eV on a centre and 1 point on a share nine times in ten, but another choice of orbitals often changes a share by 10 to 60% of itself, and typically moves a centre by 0.1 eV, or by 0.3 for an early metal's d and 0.7 for a metal's p."}, "notes": ["Our DFT code projects the states on free atoms' orbitals, made orthogonal by Löwdin's method, and our own script averages over energy, so counts and shares are approximate.", "A shell's centre is the mean energy of the middle 80% of its filled states, over all its element's atoms, and its marks are the means around their 10% and 90% points. Its count includes its share of the bonds, so a formally empty shell has one too.", "Energies are from the Fermi level, and states are counted down to −17 eV. A shell may have gaps between its marks, so its centre is a mean and needn't be a level. Weight in a distant band can pull a mark far out, and the centre too.", "Densities of states are of both spins, and are converged to about 5%, except beside narrow peaks and in dips. Those at the Fermi level are averaged over about 0.1 eV, so beside a steep edge they take in its tail.", "The rest of the states lies in shells that aren't named, such as most elements' outer s, or in no orbital, as between the atoms. Most metals' empty p shells aren't projected on, so their neighbours' counts and shares take in part of that weight.", "The remaining notes are on the crystal's structure and ground state.", "r²SCAN puts the magnetic metals Cr, Fe and Co too low in energy beside many of their compounds, so one that has been made can seem unstable, most of all where that element is among its competing phases.", "r²SCAN can give a metal moments that are too large, or that the real one lacks, and can choose the wrong order."], "structure": {"cell": {"a": 4.852, "b": 6.714, "c": 6.725}, "sites": [["Mo", "4a", 0, 0, 0], ["Mo", "4b", 0.25, 0.1253, 0.3736], ["Cr", "4b", 0.25, 0.3769, 0.1216], ["Si", "4b", 0.25, 0.2435, 0.7496]], "relaxed_in": "r²SCAN", "starting_structure": "a calculated one from the Open Quantum Materials Database"}, "values": {"filled_shells": {"Mo 4d": {"electrons_per_atom": 5.3, "centre_eV": -3.11, "lower_mark_eV": -5.8, "upper_mark_eV": -1.0}, "Cr 3d": {"electrons_per_atom": 5.2, "centre_eV": -2.38, "lower_mark_eV": -4.7, "upper_mark_eV": -0.7}, "Si 3p": {"electrons_per_atom": 2.9, "centre_eV": -4.38, "lower_mark_eV": -6.1, "upper_mark_eV": -1.7}}, "states_at_the_fermi_level_per_eV_per_atom": 0.48, "mean_states_per_eV_per_atom_in_ranges_from_the_fermi_level": {"−1.5 to 0 eV": 0.62, "−0.3 to 0 eV": 0.49, "0 to 0.3 eV": 0.52, "0 to 1.5 eV": 0.82}, "shares_at_the_fermi_level_percent": {"Mo 4d": 49, "Cr 3d": 39, "Si 3p": 6, "the rest": 7}, "states_at_the_fermi_level_per_eV_per_atom_of_its_element": {"Mo 4d": 0.47, "Cr 3d": 0.74, "Si 3p": 0.11}}, "ground_state": {"method": "r²SCAN", "program": "our DFT code", "energy_above_hull_meV_per_atom": 64, "magnetic_order": "antiferromagnetic"}, "notes_on_the_results": {"notes": ["Within 1.5 eV of the Fermi level the density of states, per eV and atom and averaged over about 0.1 eV, is highest (1.74) at the lower end of that range. Within 1.5 eV of the Fermi level it is lowest (0.39) at −0.80 eV."]}, "run_times": {"this_property": ["Our DFT code, r²SCAN single point with density of states (8 atoms, 8×8×8 k-mesh, 14×14×14 k-mesh for the density of states, spin-polarised): 2.4 min on 16 vCPUs (AMD EPYC)."]}}